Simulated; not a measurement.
{"material": "amorphous SiO₂/largely crystalline HfO₂ with an oxide layer of 75% Sr and 25% La", "family": "dipole layers between amorphous silica and largely crystalline hafnia", "design": {"dopant": "La", "codopant": "Sr", "share": 75}, "added_cations_1e14_per_cm2": {"La": 1.81, "Sr": 5.44}, "method": "Learned potentials made this structure. NEP89 quenched the two films, and PET-MAD relaxed them, and then, with every mass set to 25 u, melted the middle of the stack at 5000 K, held it at 3200 K for 4.5 ps, cooled it to 1400 K in 9 ps and then to 100 K, and relaxed it. r²SCAN at 500 eV (PAW, Γ point, dipole correction) then relaxed it for up to 12 steps, towards 0.12 eV/Å. Atoms tagged 0 stayed where the potentials put them, and those tagged 2 moved as one body. The undoped stacks' and crystalline oxides' values were calculated beforehand in the DFT code, with the same PAW files. A threshold shift is the vacuum step of a blank, which is the same stack with a layer of HfO₂, less this stack's.", "check_against_measurements": "This method missed its check: for six elements, differences between mean shifts were 0.32 V off, where 0.25 was allowed and predicting no change gives 0.44. That supports a large change's direction, and not its size. The other quantities are unchecked. Measured with Sr alone, in other stacks: the most negative of five caps of unknown dose (Kirsch et al., Applied Physics Letters, 2008), whose shifts were 0.25 to 0.6 V in size (Sivasubramani et al., VLSI Symposium 2007).", "limits": "There is no silicon channel, gate metal or fixed charge, and the layer was put at the interface by hand. The potentials have no explicit long-range electrostatics. PET-MAD's energies favour large dipoles more than r²SCAN's do, so it probably exaggerates differences between layers. The slab's free faces can set its gap. The melt's height is fixed by an assumed volume for each oxide, which the added thickness mostly repeats.", "note": "This is one small glass. Its step scatters from glass to glass by 0.6 to 1.2 V, depending on the layer, so only the mean of many is a prediction. A state's shares are as the DFT code divides it among the atoms, and another division would give other shares.", "zero_of_the_shifts": "The blank only adds HfO₂ to HfO₂, which should shift nothing, yet its vacuum step lies 0.26 ± 0.05 V from that of the stack with no layer, for an unknown cause. So the zero of these shifts is unsure by about that much, and those from the blank were mostly more negative than the measured ones.", "threshold_shift_of_all_cells_V": {"mean": -1.017, "standard_error": 0.077, "cells": 128, "mean_from_the_stack_with_no_layer": -0.752}, "r2SCAN": {"vacuum_step_hafnia_less_silica_eV": -1.019, "slab_gap_eV": 4.319, "highest_filled_state_shares": {"O": 0.95, "Si": 0.01, "Hf": 0.01, "La": 0.01, "Sr": 0.02}, "lowest_empty_state_shares": {"O": 0.4, "Si": 0.0, "Hf": 0.59, "La": 0.0, "Sr": 0.0}, "threshold_shift_V": -0.805, "largest_force_left_eV_per_angstrom": 0.11, "dopants": {"La": {"effective_coordination_number": 4.95, "oxygen_bond_angstrom": 2.442, "share_of_its_oxygens_on_Si": 0.4, "share_of_its_oxygens_on_Hf": 0.6}, "Sr": {"effective_coordination_number": 5.67, "oxygen_bond_angstrom": 2.537, "share_of_its_oxygens_on_Si": 0.54, "share_of_its_oxygens_on_Hf": 0.46}}, "Si_O_Si_bridges": 43, "oxygens_on_one_Si": 10, "O_O_bonds": 0}, "structure_from_the_learned_potentials": {"cell_angstrom": [10.5, 10.5, 29.0], "elements": "O Si O O O O O O Si Si O O O Si O O O Si O O Si O O O Si Si O Si Si Si Si O O O O O O Si Si O Si O Si O O O O O Si Si O O O Si O O O Si O O Si O Si O O Si Si O O O O O Hf O O O Hf O O O O O O O O O Hf O Hf O O O O O O O Hf O O O O O Hf O Hf O O O Hf O Hf Hf Hf O O O Hf O Hf Hf O O O Hf Hf O Hf O Hf O O Hf O O O Hf O Hf Hf Hf O Hf O O O La Sr O Sr O O Sr O O Sr Sr O O O La Sr", "tags": "11000011000111110101000110110001100010001001010111000100100101010110100021211122221122221212212211122111121222221212111121122122212211111212211111111111111111111", "positions_angstrom": [[3.684, 7.052, 13.839], [0.894, 1.055, 9.372], [7.84, 9.416, 5.675], [8.157, 5.403, 7.464], [1.144, 0.239, 5.922], [3.814, 4.537, 5.662], [6.806, 9.108, 10.398], [6.404, 1.065, 9.868], [5.002, 1.686, 6.197], [2.759, 5.348, 6.625], [5.724, 2.92, 5.452], [9.578, 3.613, 12.341], [4.339, 9.96, 9.767], [3.178, 9.883, 10.925], [5.873, 4.186, 12.401], [5.587, 7.584, 12.171], [7.448, 3.324, 8.973], [7.048, 8.207, 11.755], [1.737, 1.59, 8.044], [5.037, 3.286, 10.131], [8.158, 5.497, 5.837], [0.932, 2.723, 5.724], [3.029, 6.828, 6.044], [9.231, 5.305, 9.657], [9.396, 6.685, 10.549], [9.995, 9.21, 8.727], [9.872, 8.167, 9.992], [0.463, 2.675, 12.075], [6.322, 9.556, 6.241], [4.019, 7.942, 6.659], [8.679, 4.283, 8.515], [5.581, 5.732, 9.886], [0.039, 6.192, 11.584], [1.177, 5.092, 6.524], [6.14, 9.698, 7.859], [0.122, 8.522, 5.679], [0.739, 1.477, 13.081], [4.744, 5.787, 8.521], [5.435, 4.437, 5.906], [9.903, 0.354, 8.777], [5.15, 4.713, 11.098], [5.652, 0.36, 5.581], [0.051, 3.935, 6.302], [4.061, 0.713, 18.071], [9.838, 3.474, 7.696], [9.963, 5.697, 14.052], [8.956, 8.503, 7.715], [1.681, 4.89, 15.601], [1.017, 3.51, 16.141], [6.064, 2.485, 9.107], [4.578, 7.365, 8.096], [5.369, 8.294, 5.827], [9.338, 4.465, 5.348], [3.997, 7.2, 12.283], [8.583, 6.984, 5.437], [2.973, 9.179, 6.568], [0.548, 2.229, 10.475], [1.333, 9.26, 6.526], [5.412, 1.902, 7.743], [1.364, 4.06, 12.514], [9.041, 8.372, 6.093], [3.115, 8.301, 11.42], [1.845, 1.586, 6.424], [6.284, 5.61, 18.996], [5.596, 4.886, 7.468], [10.466, 5.019, 12.703], [5.916, 10.026, 9.428], [3.397, 1.702, 6.015], [1.794, 10.454, 10.203], [3.217, 5.222, 8.208], [0.969, 8.95, 8.082], [6.674, 5.241, 5.207], [6.475, 7.658, 23.366], [1.304, 2.435, 19.84], [10.431, 5.92, 23.74], [0.818, 9.476, 14.952], [8.332, 9.453, 18.122], [9.289, 2.357, 20.137], [2.373, 9.416, 23.787], [5.178, 9.407, 23.736], [2.692, 4.161, 21.963], [10.472, 4.172, 21.776], [4.34, 9.425, 20.076], [8.413, 9.26, 16.153], [2.374, 5.91, 23.781], [7.947, 0.662, 21.975], [6.473, 0.659, 23.363], [7.619, 9.412, 23.793], [0.037, 4.186, 19.619], [10.478, 0.663, 21.779], [4.862, 10.215, 15.352], [10.423, 2.423, 23.73], [2.697, 0.661, 21.972], [3.846, 5.627, 11.636], [5.228, 7.653, 21.778], [7.95, 7.666, 21.982], [2.786, 9.401, 18.5], [7.885, 6.216, 16.268], [6.462, 2.612, 19.653], [5.221, 4.158, 21.77], [2.367, 2.415, 23.782], [3.962, 3.838, 18.012], [5.299, 0.809, 19.653], [9.385, 9.443, 20.006], [2.608, 2.292, 18.248], [10.48, 7.677, 21.787], [1.055, 3.778, 17.802], [7.944, 4.167, 21.97], [3.812, 5.91, 22.253], [7.614, 2.412, 23.781], [9.062, 5.916, 22.266], [1.224, 4.164, 23.36], [5.74, 1.481, 15.587], [5.227, 0.654, 21.775], [1.553, 0.492, 18.121], [5.176, 5.903, 23.732], [5.275, 7.481, 19.583], [1.482, 8.025, 17.816], [0.307, 7.623, 19.626], [8.073, 6.112, 18.209], [5.172, 2.411, 23.729], [7.985, 6.946, 11.296], [4.176, 7.874, 18.017], [1.23, 7.666, 23.37], [1.224, 0.665, 23.364], [4.051, 5.899, 20.14], [3.813, 9.411, 22.258], [7.619, 5.909, 23.791], [9.057, 2.416, 22.256], [8.902, 4.192, 18.275], [10.429, 9.424, 23.751], [3.808, 2.412, 22.252], [3.954, 2.344, 20.129], [6.878, 0.338, 18.518], [7.036, 8.01, 18.782], [8.015, 2.308, 18.387], [9.249, 5.989, 20.117], [6.47, 4.16, 23.358], [0.216, 0.658, 19.673], [9.066, 9.416, 22.27], [2.698, 7.664, 21.975], [5.067, 4.135, 19.627], [2.154, 2.289, 16.137], [1.225, 5.84, 19.578], [3.584, 0.296, 12.193], [10.273, 7.662, 15.629], [8.136, 4.147, 14.877], [6.922, 2.696, 16.78], [9.454, 0.659, 14.766], [4.442, 2.326, 14.424], [7.584, 8.977, 13.037], [5.756, 1.68, 12.327], [9.506, 7.615, 18.025], [10.099, 2.986, 15.615], [2.7, 5.903, 17.634], [6.235, 8.269, 14.947], [1.504, 9.336, 20.053], [7.169, 1.545, 14.286], [9.389, 0.793, 18.046], [2.63, 0.379, 14.417], [3.406, 4.537, 13.937]]}, "structure_after_r2SCAN": {"cell_angstrom": [10.5, 10.5, 29.0], "elements": "O Si O O O O O O Si Si O O O Si O O O Si O O Si O O O Si Si O Si Si Si Si O O O O O O Si Si O Si O Si O O O O O Si Si O O O Si O O O Si O O Si O Si O O Si Si O O O O O Hf O O O Hf O O O O O O O O O Hf O Hf O O O O O O O Hf O O O O O Hf O Hf O O O Hf O Hf Hf Hf O O O Hf O Hf Hf O O O Hf Hf O Hf O Hf O O Hf O O O Hf O Hf Hf Hf O Hf O O O La Sr O Sr O O Sr O O Sr Sr O O O La Sr", "tags": "11000011000111110101000110110001100010001001010111000100100101010110100021211122221122221212212211122111121222221212111121122122212211111212211111111111111111111", "positions_angstrom": [[3.433, 6.932, 13.614], [0.855, 1.054, 9.323], [7.84, 9.416, 5.675], [8.157, 5.403, 7.464], [1.144, 0.239, 5.922], [3.814, 4.537, 5.662], [6.687, 9.088, 10.423], [6.396, 1.043, 9.855], [5.002, 1.686, 6.197], [2.759, 5.348, 6.625], [5.724, 2.92, 5.452], [9.209, 3.546, 11.978], [4.282, 10.01, 9.742], [3.043, 9.732, 10.793], [5.732, 4.135, 12.401], [5.422, 7.463, 12.059], [7.448, 3.324, 8.973], [6.915, 8.08, 11.699], [1.737, 1.59, 8.044], [5.003, 3.242, 10.086], [8.158, 5.497, 5.837], [0.932, 2.723, 5.724], [3.029, 6.828, 6.044], [9.282, 5.313, 9.61], [9.342, 6.69, 10.51], [9.995, 9.21, 8.727], [9.858, 8.174, 9.998], [0.097, 2.606, 11.898], [6.322, 9.556, 6.241], [4.019, 7.942, 6.659], [8.679, 4.283, 8.515], [5.568, 5.688, 9.889], [-0.12, 6.185, 11.649], [1.177, 5.092, 6.524], [6.14, 9.698, 7.859], [0.122, 8.522, 5.679], [0.214, 1.312, 12.797], [4.744, 5.787, 8.521], [5.435, 4.437, 5.906], [9.903, 0.354, 8.777], [5.078, 4.649, 11.058], [5.652, 0.36, 5.581], [0.051, 3.935, 6.302], [3.217, 0.548, 17.641], [9.838, 3.474, 7.696], [9.242, 5.513, 13.829], [8.956, 8.503, 7.715], [0.995, 4.738, 15.218], [0.274, 3.359, 15.702], [6.081, 2.465, 9.096], [4.578, 7.365, 8.096], [5.369, 8.294, 5.827], [9.338, 4.465, 5.348], [3.821, 7.055, 12.076], [8.583, 6.984, 5.437], [2.973, 9.179, 6.568], [0.495, 2.271, 10.335], [1.333, 9.26, 6.526], [5.412, 1.902, 7.743], [0.944, 3.937, 12.511], [9.041, 8.372, 6.093], [3.004, 8.113, 11.109], [1.845, 1.586, 6.424], [5.436, 5.45, 18.596], [5.596, 4.886, 7.468], [10.028, 4.897, 12.596], [5.87, 10.021, 9.418], [3.397, 1.702, 6.015], [1.701, 10.401, 10.117], [3.217, 5.222, 8.208], [0.969, 8.95, 8.082], [6.674, 5.241, 5.207], [5.617, 7.476, 22.928], [0.452, 2.268, 19.418], [9.573, 5.737, 23.302], [0.174, 9.314, 14.626], [7.485, 9.298, 17.74], [8.439, 2.203, 19.718], [1.515, 9.233, 23.349], [4.32, 9.225, 23.298], [1.834, 3.978, 21.525], [9.614, 3.989, 21.339], [3.478, 9.251, 19.639], [7.671, 9.145, 15.806], [1.516, 5.727, 23.343], [7.089, 0.479, 21.538], [5.615, 0.476, 22.925], [6.761, 9.23, 23.355], [-0.812, 4.015, 19.184], [9.62, 0.48, 21.342], [4.173, 10.024, 15.116], [9.566, 2.24, 23.293], [1.839, 0.478, 21.534], [3.69, 5.475, 11.471], [4.37, 7.47, 21.34], [7.092, 7.483, 21.544], [1.925, 9.221, 18.08], [6.927, 6.054, 15.865], [5.611, 2.423, 19.243], [4.363, 3.975, 21.332], [1.509, 2.232, 23.344], [3.142, 3.67, 17.584], [4.447, 0.637, 19.211], [8.529, 9.262, 19.592], [1.782, 2.126, 17.844], [9.622, 7.494, 21.349], [0.23, 3.608, 17.367], [7.086, 3.984, 21.532], [2.954, 5.727, 21.815], [6.757, 2.229, 23.344], [8.204, 5.733, 21.828], [0.366, 3.982, 22.922], [5.082, 1.268, 15.336], [4.369, 0.472, 21.337], [0.715, 0.327, 17.697], [4.319, 5.721, 23.294], [4.416, 7.303, 19.152], [0.62, 7.841, 17.418], [-0.561, 7.446, 19.208], [7.21, 5.942, 17.784], [4.314, 2.228, 23.291], [7.856, 6.884, 11.115], [3.319, 7.694, 17.595], [0.372, 7.483, 22.932], [0.366, 0.482, 22.927], [3.188, 5.713, 19.698], [2.955, 9.228, 21.821], [6.762, 5.726, 23.353], [8.199, 2.233, 21.819], [8.076, 4.035, 17.841], [9.571, 9.241, 23.313], [2.95, 2.229, 21.814], [3.101, 2.164, 19.688], [6.005, 0.205, 18.003], [6.161, 7.857, 18.339], [7.181, 2.15, 18.004], [8.387, 5.817, 19.691], [5.612, 3.977, 22.92], [-0.619, 0.495, 19.248], [8.208, 9.233, 21.833], [1.84, 7.481, 21.537], [4.235, 3.964, 19.198], [1.411, 2.141, 15.736], [0.36, 5.666, 19.175], [3.308, 0.02, 12.156], [9.466, 7.57, 15.22], [7.354, 3.998, 14.472], [6.12, 2.653, 16.423], [8.778, 0.426, 14.274], [3.848, 2.181, 14.162], [7.474, 8.737, 13.031], [5.179, 1.575, 12.132], [8.64, 7.433, 17.613], [9.389, 2.843, 15.107], [1.852, 5.734, 17.29], [5.585, 8.06, 14.73], [0.649, 9.169, 19.63], [6.508, 1.277, 14.034], [8.548, 0.636, 17.663], [1.997, 0.196, 14.2], [2.954, 4.448, 13.849]]}, "run_times": ["melt and quench of 2 cells with the learned potential PET-MAD, 64 runs (161 atoms): 2,054 to 5,359 s each on 4 vCPUs (AMD EPYC, Intel Xeon).", "r²SCAN relaxation, 128 runs (161 atoms): 134 to 1,491 s each on 16 vCPUs (AMD EPYC, Intel Xeon).", "HSE06 single point, 4 runs (161 atoms): 350 to 534 s each on 16 vCPUs (AMD EPYC)."]}